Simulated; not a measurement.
{"formula": "HfTiFe2", "space_group": "P4/mmm", "property": "electric field gradients and quadrupole couplings", "method": {"name": "r²SCAN", "program": "dft", "known_error": "In our tests on 74 crystals, 83 quadrupole couplings of various elements lay typically 10% from the measured ones, and within 25% four times in five, though small ones can be far off."}, "notes": ["The gradients are for atoms at rest. Vzz is the tensor's principal value of largest size. A coupling is the size of eQVzz/h, for the isotope's tabulated quadrupole moment Q (Stone, IAEA, INDC(NDS)-0833, 2021).", "Spin–orbit coupling is left out, which can move the gradients at and beside Hf. In our tests it moved some heavy elements' by next to nothing, and Bi's in Bi₂Se₃ by over half.", "The remaining notes are on the crystal's structure and ground state.", "r²SCAN puts the magnetic metals Cr, Fe and Co too low in energy beside many of their compounds, so one that has been made can seem unstable, most of all where that element is among its competing phases."], "caution": "Some of these results are doubtful; see the notes after them.", "values": {"sites": {"Hf": {"Vzz_1e21_V_per_m2": -1.51, "asymmetry": 0.0, "isotope": "177Hf", "quadrupole_coupling_size_MHz": 123, "highest_NQR_line_MHz": 26.4}, "Ti": {"Vzz_1e21_V_per_m2": -0.1, "asymmetry": 0.0, "Vzz_axis": "along c", "isotope": "49Ti", "quadrupole_coupling_size_MHz": 0.616, "highest_NQR_line_MHz": 0.132}, "Fe": {"Vzz_1e21_V_per_m2": -0.04}}}, "structure": {"cell": {"a": 3.034, "c": 6.071}, "sites": [["Hf", "1a", 0, 0, 0], ["Ti", "1b", 0, 0, 0.5], ["Fe", "2h", 0.5, 0.5, 0.2634]], "relaxed_in": "r²SCAN", "starting_structure": "a calculated one from the Alexandria database"}, "ground_state": {"method": "r²SCAN", "program": "dft", "energy_above_hull_meV_per_atom": 69, "magnetic_order": "none"}, "notes_on_the_results": {"notes": ["At Ti, a coarser mesh of k-points changes the gradient by 9%.", "At Hf and Fe, a coarser mesh of k-points may change the gradient by up to a quarter, or by 0.04 × 10²¹ V/m² where it is small.", "At Fe the asymmetry comes out as 0.00. Only Vzz is given as a value, and it shows only that the gradient is near zero, since in a metal so small a one may be mostly the k-mesh's noise."]}, "run_times": {"this_property": ["r²SCAN single point with electric field gradients (4 atoms, 17,576 k-points): 23 s on 16 vCPUs (AMD EPYC).", "r²SCAN single point with electric field gradients (4 atoms, 7,056 k-points): 39 s on 4 vCPUs (Intel Xeon).", "Together these used 8.7 vCPU-minutes."]}}